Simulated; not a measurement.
{"formula": "W2Ru5Ir", "space_group": "Amm2", "property": "Mössbauer parameters", "of": {"nucleus": "193Ir"}, "method": {"name": "r²SCAN", "program": "dft", "known_error": "These runs use's own PAW data, which differ from the ground state's."}, "notes": ["Spin–orbit coupling is left out, which can move the gradients at and beside W and Ir. In our tests it moved some heavy elements' by next to nothing, and Bi's in Bi₂Se₃ by over half."], "values": {"sites": {"Ir": {"isomer_shift_mm_per_s": 1.18, "quadrupole_splitting_mm_per_s": -1.29, "Vzz_1e21_V_per_m2": -8.32, "asymmetry": 0.14, "Vzz_axis": "along a"}}}, "structure": {"cell": {"a": 4.344, "b": 5.477, "c": 9.481}, "sites": [["W", "2a", 0, 0, 0], ["W", "2b", 0.5, 0, 0.3314], ["Ru", "2a", 0, 0, 0.4983], ["Ru", "4d", 0, 0.2487, 0.2473], ["Ru", "4e", 0.5, 0.2481, 0.0828], ["Ir", "2b", 0.5, 0, 0.8313]], "relaxed_in": "r²SCAN", "starting_structure": "a calculated one from the Open Quantum Materials Database"}, "ground_state": {"method": "r²SCAN", "program": "dft", "energy_above_hull_meV_per_atom": 0, "magnetic_order": "none"}, "notes_on_the_results": {"notes": ["The parameters are for atoms at rest. Velocities are for the γ ray of 73 keV. The splitting has the sign of eQVzz, for the ground level's tabulated quadrupole moment Q of +751 mb (Stone, IAEA, INDC(NDS)-0833, 2021).", "By Löwdin's projections in the DFT code, Ir's d orbitals hold 7.83 electrons, and dxy + dx²−y² − (dxz + dyz)/2 − dz² is 0.00, with z along the axis of Vzz. These counts move charge from anions to cations, so they compare only between sites with like neighbours, and to about 0.03 electron. A positive imbalance makes Vzz more positive, but uneven p orbitals, which aren't counted, often outweigh it.", "The isomer shift is against Ir metal, from the density at the nucleus by a straight line that is fitted to the measured shifts of 7 sites. So few sites make the known error itself unsure, and five of them are complex ions, which we calculated in salts of our own choice."]}, "run_times": {"this_property": ["r²SCAN single point with electric field gradients (8 atoms, 3,744 k-points): 2.5 min on 4 vCPUs (Intel Xeon).", "r²SCAN single point with electric field gradients on a coarser k-mesh as a check (8 atoms, 1,728 k-points): 2.1 min on 4 vCPUs (Intel Xeon).", "r²SCAN single point (8 atoms, 864 k-points): 61 s on 4 vCPUs (AMD EPYC).", "Together these used 22 vCPU-minutes."]}}